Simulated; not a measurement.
{"formula": "AgInSn", "space_group": "P1", "property": "optical response and colour of a metal", "method": {"name": "r²SCAN", "program": "dft", "known_error": "In our tests on 21 metals, its reflectance near 633 nm missed the measured one by 4 percentage points in the median, but by 19 to 28 in copper, TiN and AuAl₂, and in an earlier test by 38 in VN."}, "notes": ["The spectrum is that of independent particles, without local fields or spin–orbit coupling. The free electrons' damping isn't calculated, but taken as 0.1 eV. The transitions between bands are smeared by 0.1 eV, and their lifetimes, which would smooth peaks and dips, are left out.", "A reflectance is a flat surface's at normal incidence, and the colour is that of its mirror reflection in daylight. They and ε are means over polarisations. The film is free-standing and has that mean ε, and the sunlight is AM1.5G. The sphere is far smaller than the wavelength, and a value for a range is a mean over photon energy.", "r²SCAN puts the filled d bands of Ag too high, so any transitions from them begin too low, in a true metal by some tenths of an eV.", "The lowest plasmon is taken as the first energy at which ε₁ rises through zero with an ε₂ under 2, or under 5 if that zero is sharp. The strongest peak of energy loss can lie far higher. Over 8 eV ε₁ often grazes zero, so the plasmon can be many eV wide, and another zero could have counted. Its energy hasn't been tested against measurement.", "The remaining notes are on the crystal's structure and ground state.", "r²SCAN puts grey tin, the reference for Sn, about 0.1 eV per atom too far below white tin, the metal (against the real difference in Mehl et al., arXiv:2010.07168). So a metal's formation energy can be about 0.1 eV too high for each Sn atom, as our fit to measured intermetallics also finds, with a wide scatter. That changes its energy above the hull only where elemental Sn is a competing phase."], "values": {"unscreened_plasma_energy_of_free_electrons_eV": 5.69, "least_unscreened_plasma_energy_over_polarisations_eV": 4.77, "polarisation_of_plasmon_and_onset": "in the direction in which the crystal conducts best", "lowest_plasmon_eV": 12.02, "interband_onset_eV": null, "reflectance_percent": {"450 nm": 75, "550 nm": 76, "633 nm": 75, "650 nm": 76}, "permittivity_at_633_nm": {"ε1": -23, "ε2": 27}, "interband_ε2": {"0.5 eV": 111, "0.75 eV": 88, "1 eV": 65, "1.25 eV": 50, "1.5 eV": 46, "2 eV": 26, "3 eV": 10, "5 eV": 2.9}, "plasmonic_quality_−ε1/ε2_at_633_nm": 0.84, "colour_CIELAB": {"L*": 90, "a*": -1, "b*": 0, "C*": 1}, "sunlight_absorbed_by_an_opaque_piece_percent": 24, "daylight_through_a_10_nm_film_percent": 15, "width_of_hyperbolic_range_eV": 0.0, "absorption_of_a_small_sphere_in_water_um2_per_um3": {"400 to 700 nm": 9.4, "700 to 1350 nm": 2.5}, "mean_interband_ε2_from_800_to_2500_nm": 69}, "structure": {"cell": {"a": 4.403, "b": 5.326, "c": 7.125, "alpha": 78.39, "beta": 72.03, "gamma": 65.83}, "sites": [["Ag", "1a", 0, 0, 0], ["Ag", "1a", 0.3001, 0.7628, 0.6355], ["In", "1a", 0.321, 0.1036, 0.2551], ["In", "1a", 0.5605, 0.1805, 0.6971], ["Sn", "1a", 0.7372, 0.5927, 0.9328], ["Sn", "1a", 0.975, 0.6673, 0.38]], "relaxed_in": "r²SCAN", "starting_structure": "a calculated one from the Alexandria database"}, "ground_state": {"method": "r²SCAN", "program": "dft", "energy_above_hull_meV_per_atom": 96, "magnetic_order": "none"}, "notes_on_the_results": {"notes": ["The free electrons' plasma energy is 5.69 eV (6.1 at 30° from a, 6.1 at 12° from b and 4.8 at 24° from c). The plasmon is given for light polarised in the direction in which the crystal conducts best. With the transitions between bands, the lowest plasmon lies at 12.02 eV, where that polarisation's ε₁ rises through zero and ε₂, with the free electrons' part, is 0.62.", "Up to 8 eV, the mean ε₂ of the transitions between bands has a local peak of 112 at 0.5 eV. For light polarised in the direction in which the crystal conducts best, the ε₂ of the transitions between bands is already over 1 at 0.3 eV, the lowest energy that is looked at, so no onset is given. A clear window, in which it stays under 1 just above the plasmon, is looked for only where the plasmon lies under 5 eV.", "At 633 nm, by axis, ε is −33 + 26i nearly perpendicular to the ac plane, −19 + 28i perpendicular to the ab plane and −16 + 27i along a. Depending on the polarisation, the reflectance runs from 70 to 82%, a contrast of 11 points by the unrounded values.", "The absorption of a small sphere of it in water has no strong, clear peak between 0.5 and 5 eV, but rises to 168 μm² per μm³ by 5 eV. The sphere's plasmon needs ε₁ near −3.5 and a small ε₂.", "The remaining notes are on the crystal's structure and ground state.", "The crystal's structure is within 0.1 Å of space group Cm.", "Another structure of this formula, one from Alexandria in space group Ima2, lies 7 meV per atom below the crystal."]}, "run_times": {"this_property": ["r²SCAN single point with independent-particle optics (6 atoms, 420 k-points, 210-point k-mesh for the optics, 89 bands, k·p interpolation between the k-points): 39 s on 16 vCPUs (Intel Xeon)."]}}